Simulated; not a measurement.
{"molecule": "CoOCl", "what": "The cross section and rate for the ionisation of chlorooxocobalt by electrons, with its polarisability, in the gas", "formula": "ClCoO", "about": "Each species is calculated as one molecule in vacuum, in its lowest form found. Molecules are chosen to fill series, and some have never been made.", "series": ["The ions of MOCl, in the gas", "The ions of Co(O)X, in the gas", "The ions of CoOClₙ, in the gas"], "method": {"structure": "The lowest form found of the neutral, a quintet, from starts that the learned potential OrbMol-v2 proposed. It was relaxed in ωB97X-D3(BJ), in PySCF.", "cross_section": "The binary-encounter-Bethe (BEB) model of Kim and Rudd (Phys. Rev. A 50, 3954), a formula with no fitted constant, on the binding and kinetic energies of Hartree–Fock orbitals from PySCF 2.15.1. Those are in def2-TZVP. The level with the largest share (89%) of the orbital that ωB97X-D3(BJ)'s ion lacks is moved to ωB97M-V's vertical ionisation energy, as is any that lies above that, and the others keep Hartree–Fock's energies, which are often too deep. The rates depend strongly on those levels, so they're rougher than the peak. It's the total over all the ions that a collision gives, but leaves out excitation followed by autoionisation. Orbitals of like energies are listed together. Atoms beyond Ne have that basis uncontracted, and SBKJC core potentials, after Huo and Kim (Chem. Phys. Lett. 319, 576). Ionisation from those cores is left out.", "on_G₀W₀'s_levels": "The same sum, on ωB97X-D3(BJ)'s orbitals in that basis, with their binding energies from PySCF's G₀W₀ (density-fitted, by analytic continuation), and with no level moved. Each estimates a band of the photoelectron spectrum, without spin–orbit coupling, though beyond about 20 eV a real band often breaks up into satellites. Levels that DFT puts deeper than 40 eV only keep DFT's energies, and are marked so. A level's make-up is Löwdin's, in the free atoms' orbitals. Each spin has levels of its own, which only roughly stand for the ion's multiplets.", "dipole_and_polarisability": "ωB97M-V without its VV10 term, in PySCF, with all electrons in x2c-TZVPPall and diffuse functions. The polarisability is the electronic part alone, from the dipole in small static fields."}, "checks_against_measurements": ["On 1 measured peak cross section of a transition metal's compound, BEB on Hartree–Fock's levels is off by 0.30 Å² (2.0%), but that is too few to judge. BEB on G₀W₀'s levels is off by 9.7%.", "The rates, and the cross sections away from the peak, aren't checked.", "On 23 measured first photoelectron bands of transition metals' compounds (mostly closed shells), G₀W₀ is off by a mean of 0.25 eV (2.6%) and at most 0.7 eV, which passes the limit of 5% that was set beforehand. Their deeper levels aren't checked.", "On 16 measured polarisabilities (of hydrides, halides, three metallocenes and OsO4), ωB97M-V is off by a mean of 0.31 Å³ (3.6%), which passes the limit of 6% that was set beforehand, as do its trends. It had no case like this one, so this counts as unchecked."], "doubts": ["Some of these results are doubtful; see the notes after them."], "vertical_ionisation_energy_eV": {"ωB97M-V": 11.26, "PBE0-D3(BJ)": 11.14, "r²SCAN-D4": 10.9, "B2GP-PLYP-D3(BJ)": 12.07, "CCSD(T)": 11.36}, "Hartree–Fock_orbitals_[binding_eV,kinetic_eV,electrons]": [[12.0, 35.6, 1], [12.1, 30.3, 2, "moved to the ionisation energy"], [12.2, 22.8, 1], [13.2, 28.4, 1], [13.3, 34.6, 1], [13.4, 57.6, 1], [14.3, 88.1, 1], [14.5, 75.7, 1], [14.8, 87.4, 1], [16.3, 105.2, 1], [16.3, 185.8, 1], [17.0, 183.3, 1], [19.6, 219.9, 1], [20.8, 224.0, 1], [20.9, 180.1, 2], [21.8, 210.9, 1], [28.7, 15.9, 1], [28.7, 17.6, 1], [31.9, 79.2, 1], [36.5, 84.7, 1], [78.8, 113.7, 3], [88.7, 116.3, 3], [122.8, 60.1, 1], [131.2, 61.0, 1], [559.8, 794.5, 2]], "BEB_cross_section_Å²": {"12 eV": 0.0771, "15 eV": 0.82, "20 eV": 2.35, "30 eV": 4.51, "50 eV": 6.47, "70 eV": 7.04, "100 eV": 7.08, "200 eV": 6.04, "500 eV": 3.85, "1000 eV": 2.44}, "its_peak": {"eV": 86, "Å²": 7.12}, "BEB_rate_coefficient_for_Maxwellian_electrons_m³_per_s": {"kT = 2 eV": {"value": 1.1e-16, "with_the_methods'_highest_and_lowest_ionisation_energies": [8.6e-17, 1.2e-16]}, "kT = 3 eV": {"value": 1.1e-15, "with_the_methods'_highest_and_lowest_ionisation_energies": [9.4e-16, 1.2e-15]}, "kT = 5 eV": {"value": 8e-15, "with_the_methods'_highest_and_lowest_ionisation_energies": [7.3e-15, 8.4e-15]}, "kT = 10 eV": {"value": 4.5e-14, "with_the_methods'_highest_and_lowest_ionisation_energies": [4.3e-14, 4.6e-14]}}, "on_G₀W₀'s_levels": {"G₀W₀_levels_[binding_eV,kinetic_eV,electrons,make-up]": [[11.5, 39.7, 2, "71% Cl 3p, 22% O 2p"], [11.5, 57.1, 2, "79% Cl 3p"], [12.3, 50.5, 1, "53% Cl 3p, 39% O 2p"], [12.3, 99.4, 1, "63% O 2p, 22% Co 3d"], [12.3, 215.0, 1, "100% Co 3d"], [12.7, 95.9, 2, "44% Co 3d, 31% O 2p"], [12.8, 34.8, 1, "80% Cl 3p"], [12.8, 79.7, 2, "70% O 2p"], [14.2, 69.2, 1, "36% Cl 3p, 35% O 2p"], [14.5, 221.5, 1, "100% Co 3d"], [15.5, 225.3, 1, "100% Co 3d"], [16.0, 181.2, 2, "80% Co 3d"], [16.4, 158.8, 1, "62% Co 3d, 23% O 2p"], [24.6, 16.7, 2, "93% Cl 3s"], [27.9, 81.8, 1, "87% O 2s"], [30.2, 85.8, 1, "89% O 2s"], [70.1, 113.8, 3, "100% Co 3p", "DFT's"], [74.5, 115.7, 3, "100% Co 3p", "DFT's"], [108.4, 59.9, 1, "99% Co 3s", "DFT's"], [112.5, 60.6, 1, "99% Co 3s", "DFT's"], [524.1, 793.9, 2, "100% O 1s", "DFT's"]], "BEB_cross_section_Å²": {"12 eV": 0.0742, "15 eV": 0.957, "20 eV": 2.64, "30 eV": 4.99, "50 eV": 7.2, "70 eV": 7.89, "100 eV": 8.03, "200 eV": 6.97, "500 eV": 4.5, "1000 eV": 2.85}, "its_peak": {"eV": 91, "Å²": 8.05}, "BEB_rate_coefficient_for_Maxwellian_electrons_m³_per_s": {"kT = 2 eV": 1.2e-16, "kT = 3 eV": 1.2e-15, "kT = 5 eV": 9e-15, "kT = 10 eV": 5e-14}, "agreement": "Its first level, at 11.46 eV, is 1% above ωB97M-V's vertical ionisation energy without its spin–orbit shift. Its peak is 13% above that on Hartree–Fock's levels, and its rate at kT = 3 eV is 13% above theirs."}, "in_ωB97M-V": {"dipole_moment_D": 0.12, "mean_polarisability_Å³": 7.03}, "atoms_in_ωB97X-D3(BJ)_Å": "Co 0.000 0.000 0.000; O 1.512 -0.139 0.555; Cl -1.992 0.182 -0.732", "notes_on_the_results": {"doubts": ["The double hybrid lies 0.81 eV outside the other functionals' range for the vertical ionisation energy. Either side may be wrong, as where one determinant describes a species badly.", "In ωB97M-V, CoOCl⁺ at the neutral's structure is a mixture of spins (⟨S²⟩ is 4.58, against 3.75 for a pure quartet), and no energy is corrected for that."]}, "run_times": ["ωB97X-D3(BJ) relaxations of a neutral species, with its vibrations, and its single points in four functionals and with spin–orbit coupling, and its ions at that structure, its Hartree–Fock orbitals and its dipole in small fields, in PySCF (3 atoms): 596 s on 4 vCPUs (AMD EPYC).", "ωB97X-D3(BJ) single points of a neutral and its cation, with the neutral's Hartree–Fock orbitals and G0W0 levels, in PySCF (3 atoms): 46 s on 4 vCPUs (AMD EPYC)."]}